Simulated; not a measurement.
{"formula": "IrIn2", "space_group": "Fddd", "property": "pair of antisites", "of": {"defect": "In and Ir on each other's sites", "charge": 0}, "method": {"name": "r²SCAN supercell, relaxed in a fixed cell", "program": "dft", "known_error": "It wasn't checked against measurement; in seven tests a larger cell changed it by up to 0.34 eV, and may change it by more where the two atoms aren't neighbours or leave their sites."}, "notes": ["Two nearby atoms of unlike elements, from among In and Ir, were exchanged in a supercell of 48 atoms that repeats every 9.9 Å, and all atoms were relaxed in the fixed cell.", "An element's sites are numbered in the order in which the structure lists them.", "The values leave out spin–orbit coupling.", "The remaining notes are on the crystal's structure and ground state.", "A real form can lie above another if it is made at high pressure or temperature. DFT can also misrank two forms, as r²SCAN puts rutile above anatase, and hcp Co above bcc."], "structure": {"origin_choice": 2, "cell": {"a": 5.361, "b": 9.902, "c": 18.063}, "sites": [["Ir", "16g", 0.125, 0.125, 0.2563], ["In", "16f", 0.125, 0.2793, 0.125], ["In", "16g", 0.125, 0.125, 0.5389]], "relaxed_in": "r²SCAN", "starting_structure": "a calculated one from the Materials Project"}, "values": {"energy_to_exchange_two_nearby_atoms_eV": 1.48}, "ground_state": {"method": "r²SCAN", "program": "dft", "energy_above_hull_meV_per_atom": 29, "magnetic_order": "none"}, "notes_on_the_results": {"notes": ["The cheapest pair is In1–Ir (2.70 Å), whose exchange takes 1.48 eV.", "The mean distance to the atoms that were nearest to each site goes from 2.76 to 2.74 Å with Ir on In1's site (3 Ir and 1 In, which end at 2.63 to 2.89 Å) and from 2.80 to 3.05 Å with In on Ir's site (3 Ir and 7 In, which end at 2.67 to 3.52 Å). The distances that shorten by 0.4 Å or more, to under 3.6 Å, are 2 In–Ir from 3.46 to 2.72 Å and 1 In–Ir from 3.28 to 2.75 Å. Besides, 1 In and 1 Ir move by 0.7 to 0.9 Å.", "A learned potential (PET-OMat) gave DFT its first guesses. It also pushed the atoms around this pair to look for other minima, and the lowest that it reached in that way led DFT to a higher form. Also relaxed: In1–Ir (2.70 Å) from a pushed guess, 0.28 eV higher; In1–Ir (2.82 Å), 0.45 eV higher; In2–Ir (2.80 Å), 0.58 eV higher; In2–Ir (2.88 Å), 0.59 eV higher.", "The remaining notes are on the crystal's structure and ground state.", "The crystal lies 29 meV per atom above another structure of this formula, one from Alexandria in space group Fm-3m."]}, "run_times": {"this_property": ["The learned potential PET-OMat, relaxations of a supercell with an antisite pair (48 atoms, 4 defect positions): 28 s on 16 vCPUs (AMD EPYC).", "r²SCAN relaxation in a fixed cell, 6 runs (48 atoms, 3×3×3 k-mesh): from 6.5 min (4 steps) to 12 min (8 steps) on 16 vCPUs (AMD EPYC), summing to 58 min.", "r²SCAN single point, 12 runs: from 85 s (12 atoms, 576 k-points) to 12 min (48 atoms, 144 k-points) on 16 vCPUs (AMD EPYC), summing to 79 min.", "r²SCAN single point (12 atoms, 108 k-points): 11 s on 4 vCPUs (AMD EPYC).", "Together these used 37 vCPU-hours.", "Its runs, timed or not, include those on the perfect crystal."]}}